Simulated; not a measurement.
{"property": "hyperfine couplings of a paramagnetic defect, as ESR and ENDOR would see them", "host": "rock-salt MgO", "formula": "MgO", "defect": "Na on a site of Mg next to a vacancy of Mg", "symbol": "Na_Mg–v_Mg", "charge": 1, "spin_S": "2", "method": "Every coupling is calculated by DFT, and not measured, in the plane-wave PAW program VASP 6.6.1 (a patched build), with the tensors as in Szász, Hornos, Marsman and Gali (Phys. Rev. B 88, 075202). Each is under its method's name: the screened hybrid HSE06; DD-PBE0, an unscreened hybrid with a share of 1/ε∞ = 0.333 of exact exchange (with ε∞ from r²SCAN in our DFT code); the meta-GGA r²SCAN; or the GGA PBEsol. With less exact exchange a trapped carrier tends to spread further. The cell has 160 sites, on r²SCAN's lattice from our DFT code, with the Γ point alone, a cutoff of 405 eV and the PAW files Mg_pv, Na_pv and O. The starting structure and the spin came from an earlier search over sites, shapes and spins, in r²SCAN and HSE06 in our DFT code. HSE06 relaxed it at that spin, aiming at forces under 0.05 eV/Å. Each method was then made self-consistent at that one structure and spin, from HSE06's orbitals. The contact term includes VASP's perturbative term for the core's polarisation at O, which VASP finds with a GGA's potential in every method. It leaves out the frozen core's polarisation at Mg and Na. No zero-field splitting is given, since this method can't give one for spins on heavier atoms or on separate anions. The calculation is scalar-relativistic, with no spin–orbit coupling, and so has no g shift and no orbital term. It has no vibrations either. Nuclear spins, moments and abundances are from EasySpin's table, after Stone (IAEA INDC(NDS)-0658 and 0650).", "lab_check": "For nuclei other than transition-metal guests' own, the method passed its check against 73 measured couplings of 45 centres: HSE06's median error in a coupling's size was 7%, with 65 within 30%. DD-PBE0's was 7%, r²SCAN's 10% and PBEsol's 19%. HSE06's median error in 16 measured quadrupole couplings' sizes was 8%, and 58 of 71 centres had the point group of their source's model. Signs weren't checked, and many of the measured values were read from abstracts or from others' tables. Another 8 measured centres have no finished calculation.", "known_error": "In tests in HSE06 on a few centres, the largest coupling of the atom with the most spin changed by up to 7% in a cell twice as large (5 centres, in SiC, AlN, Si₃N₄ and HfO₂), by up to 3% with a higher cutoff and finer grids (9 centres), and by under 1% when relaxed further (10). In the first two of those tests, weaker couplings changed by up to 11% and 6%. All of those were at the Γ point. For five more centres in smaller cells of InGaZnO₄, In₂O₃ and ZnO, three of them at a mean-value point, the higher cutoff and finer grids changed none by over 4%. In narrower gaps the spin reaches further, and the errors are larger: for Se⁺ in Si, in PBEsol, 512 sites on a mesh changed the nearest Si's coupling by about 20%, and a weaker one by over a factor of two. Each PAW file was tested on a few small radicals or free ions, against all-electron X2C in PySCF in the same functional, with the coupling's operator by our own code. Each isotope below has VASP's error in a for the worst test with s-like spin, and for the worst with pure p or d spin, whose a comes from polarisation alone, where there was such a test. Those errors are percentages of the all-electron HSE06 value, and a positive one lies on the side away from zero. With p or d spin, much of r²SCAN's and PBEsol's difference from HSE06 in a is this error in the core's treatment, so b and the atoms' spins compare the functionals more fairly. The field gradients weren't tested in that way. Quadrupole couplings of B, Zn, Ga, Ge and In may be somewhat off. Searching 61 defects again, with three times the random moves, found a lower state at 7 of their 183 stable charges (4%).", "definitions": "Couplings are for H = S·A·I, with the state's whole spin S, and include the sign of the isotope's magnetic moment. The isotropic part a is the contact term. The axial part b is half of the dipolar principal value of largest size, so an axial tensor has a + 2b along its axis and a − b across it. At g = 2, 28.0 MHz splits a line by 1 mT. Vzz is the electric field gradient's principal value of largest size, and η is |Vxx − Vyy|/|Vzz|. In the methods other than HSE06, b and Vzz are from the principal values whose axes lie nearest to HSE06's. An atom's spin is the net spin, in electrons, of all the space that is nearer to it than to any other atom, so a vacancy's is shared among its neighbours. The parts by angular momentum are those within its PAW sphere, which misses much of a diffuse orbital and can take in some of a neighbour's. Places are in Å from the defect's middle. They and the axes are in the Cartesian frame of the primitive cell below. A small v is a vacancy.", "structure_in_HSE06": {"in_words": "One Na lies on a 6-fold site of Mg, with 6 O at 2.21 to 2.25 Å. A 6-fold site of Mg is empty, 2.96 Å from the Na.", "atoms_as_element_x_y_z_spin": ["Na 0.00 -1.05 1.05 0.00", "O 0.00 1.06 -3.16 0.76", "O 0.00 3.16 -1.06 0.76", "O 0.00 1.20 1.09 0.81", "O 0.00 -1.09 -1.20 0.81", "O -2.17 1.05 -1.04 0.18", "O 2.17 1.04 -1.05 0.18", "O -2.21 -1.04 1.04 0.00", "O 2.21 -1.04 1.04 0.00", "O 0.00 -3.27 1.05 0.01", "O 0.00 -1.05 3.27 0.01"]}, "spin_on_all_atoms_by_element": {"HSE06": {"Mg": -0.06, "Na": 0.0, "O": 4.06}, "DD-PBE0": {"Mg": -0.05, "Na": 0.0, "O": 4.05}, "r²SCAN": {"Mg": -0.07, "Na": 0.0, "O": 4.08}, "PBEsol": {"Mg": -0.04, "Na": 0.0, "O": 4.04}}, "isotopes": {"²³Na": {"I": "3/2", "γ/2π_MHz/T": 11.269, "Q_barn": 0.104, "natural_abundance_percent": 100.0, "tests_on_radicals": {"with s-like spin": {"all_electron_a_in_HSE06_MHz": 877, "VASP's_error_percent": {"HSE06": -3, "r²SCAN": -13, "PBEsol": -3}}}}, "¹⁷O": {"I": "5/2", "γ/2π_MHz/T": -5.774, "Q_barn": -0.0256, "natural_abundance_percent": 0.038, "tests_on_radicals": {"with s-like spin": {"all_electron_a_in_HSE06_MHz": -275, "VASP's_error_percent": {"HSE06": 3, "r²SCAN": 15, "PBEsol": 6}}, "with pure p spin": {"all_electron_a_in_HSE06_MHz": -58.8, "VASP's_error_percent": {"HSE06": 5, "r²SCAN": 69, "PBEsol": 19}}, "VASP's_error_in_b_in_HSE06_percent": 2}}, "²⁵Mg": {"I": "5/2", "γ/2π_MHz/T": -2.608, "Q_barn": 0.199, "natural_abundance_percent": 10.0, "tests_on_radicals": {"with s-like spin": {"all_electron_a_in_HSE06_MHz": -177, "VASP's_error_percent": {"HSE06": 0, "r²SCAN": -6, "PBEsol": 0}}, "VASP's_error_in_b_in_HSE06_percent": 1}}}, "about_the_shells": "No symmetry was imposed on the runs. The approximate point group has those of the crystal's operations that keep the nearby atoms within 0.07 Å (0.2 Å in a flexible network, if its bonds match), and the main spins and their couplings within 15%, in HSE06 or on a mesh if one was run. Spins and tensors are averaged over it, since the supercell and its k-point often have less symmetry than the defect. Where they split like nuclei by more than that, the group found is too low. A shell is the nuclei of one element that lie about as far from the defect's middle and whose principal values match within about 5% of the largest, by symmetry or by chance. Its values are their mean, and its place, neighbours and axis are those of one of them. Only the defect's own atoms, those with the most spin and the most strongly coupled are given, and none that lies nearly as close to the defect's image in the next cell. The values are for one frozen structure, whose spin can be gathered on fewer atoms than ESR finds. A real centre that hops or tunnels between like distortions shows their average, and one on another of the host's sites may differ.", "approximate_point_group": "C2v", "shells": [{"nucleus": "²³Na", "count": 1, "role": "the defect's own", "place_Å": "0.00 -1.05 1.05", "from_the_nearest_atom_with_the_most_spin_Å": 2.25, "neighbours": "6 O at 2.21 to 2.25 Å", "spin_on_each_atom": {"HSE06": -0.002, "DD-PBE0": -0.002, "r²SCAN": -0.004, "PBEsol": -0.002}, "spin_in_its_sphere_in_HSE06": {"s": -0.001, "p": -0.001}, "isotropic_a_MHz": {"HSE06": -1.87, "DD-PBE0": -1.67, "r²SCAN": -2.2, "PBEsol": -2.6}, "axial_b_MHz": {"HSE06": -0.37, "DD-PBE0": -0.41, "r²SCAN": -0.28, "PBEsol": -0.31}, "principal_values_in_HSE06_MHz": [-2.62, -1.79, -1.2], "axis_of_b_in_HSE06": "1.00 0.00 0.00", "quadrupole_coupling_eQVzz/h_MHz": {"HSE06": -2.18, "DD-PBE0": -2.41, "r²SCAN": -1.59, "PBEsol": -1.14}, "η_in_HSE06": 0.31}, {"nucleus": "¹⁷O", "count": 2, "role": "the one with the most spin in HSE06", "place_Å": "0.00 -1.09 -1.20", "neighbours": "4 Mg at 2.02 to 2.21 Å and 1 Na at 2.25 Å", "spin_on_each_atom": {"HSE06": 0.812, "DD-PBE0": 0.858, "r²SCAN": 0.704, "PBEsol": 0.581}, "spin_in_its_sphere_in_HSE06": {"s": 0.011, "p": 0.647}, "isotropic_a_MHz": {"HSE06": -10.3, "DD-PBE0": -11.6, "r²SCAN": -20.6, "PBEsol": -5.91}, "core's_part_of_a_in_HSE06_MHz": 25.2, "axial_b_MHz": {"HSE06": -29.5, "DD-PBE0": -31.1, "r²SCAN": -24.9, "PBEsol": -16.4}, "principal_values_in_HSE06_MHz": [-69.3, 19.9, 18.4], "axis_of_b_in_HSE06": "0.00 0.97 0.23", "quadrupole_coupling_eQVzz/h_MHz": {"HSE06": -15.4, "DD-PBE0": -16.3, "r²SCAN": -12.7, "PBEsol": -8.09}, "η_in_HSE06": 0.07}, {"nucleus": "¹⁷O", "count": 2, "place_Å": "0.00 1.06 -3.16", "from_the_nearest_atom_with_the_most_spin_Å": 2.91, "neighbours": "5 Mg at 2.12 to 2.23 Å", "spin_on_each_atom": {"HSE06": 0.758, "DD-PBE0": 0.825, "r²SCAN": 0.607, "PBEsol": 0.494}, "spin_in_its_sphere_in_HSE06": {"s": 0.011, "p": 0.61}, "isotropic_a_MHz": {"HSE06": -11.2, "DD-PBE0": -12.7, "r²SCAN": -18.9, "PBEsol": -6.07}, "core's_part_of_a_in_HSE06_MHz": 23.9, "axial_b_MHz": {"HSE06": -28.0, "DD-PBE0": -30.3, "r²SCAN": -21.8, "PBEsol": -15.5}, "principal_values_in_HSE06_MHz": [-67.2, 17.4, 16.2], "axis_of_b_in_HSE06": "0.00 -0.05 1.00", "quadrupole_coupling_eQVzz/h_MHz": {"HSE06": -14.1, "DD-PBE0": -15.5, "r²SCAN": -10.6, "PBEsol": -7.1}, "η_in_HSE06": 0.03}, {"nucleus": "¹⁷O", "count": 2, "place_Å": "-2.17 1.05 -1.04", "from_the_nearest_atom_with_the_most_spin_Å": 3.04, "neighbours": "5 Mg at 2.06 to 2.09 Å", "spin_on_each_atom": {"HSE06": 0.182, "DD-PBE0": 0.139, "r²SCAN": 0.234, "PBEsol": 0.243}, "spin_in_its_sphere_in_HSE06": {"s": 0.004, "p": 0.161}, "isotropic_a_MHz": {"HSE06": -5.38, "DD-PBE0": -5.67, "r²SCAN": -7.95, "PBEsol": -3.32}, "core's_part_of_a_in_HSE06_MHz": 6.43, "axial_b_MHz": {"HSE06": -5.5, "DD-PBE0": -4.36, "r²SCAN": -6.05, "PBEsol": -5.61}, "principal_values_in_HSE06_MHz": [-16.4, 0.25, -0.03], "axis_of_b_in_HSE06": "1.00 0.06 -0.06", "quadrupole_coupling_eQVzz/h_MHz": {"HSE06": -1.85, "DD-PBE0": -1.28, "r²SCAN": -2.12, "PBEsol": -1.82}, "η_in_HSE06": 0.05}, {"nucleus": "¹⁷O", "count": 2, "place_Å": "0.00 3.12 3.14", "from_the_nearest_atom_with_the_most_spin_Å": 2.81, "neighbours": "6 Mg at 2.07 to 2.14 Å", "spin_on_each_atom": {"HSE06": 0.061, "DD-PBE0": 0.05, "r²SCAN": 0.073, "PBEsol": 0.076}, "spin_in_its_sphere_in_HSE06": {"s": 0.001, "p": 0.054}, "isotropic_a_MHz": {"HSE06": -1.76, "DD-PBE0": -1.99, "r²SCAN": -2.51, "PBEsol": -0.86}, "core's_part_of_a_in_HSE06_MHz": 2.22, "axial_b_MHz": {"HSE06": -2.7, "DD-PBE0": -2.29, "r²SCAN": -3.06, "PBEsol": -2.93}, "principal_values_in_HSE06_MHz": [-7.16, 0.95, 0.92], "axis_of_b_in_HSE06": "0.00 0.72 0.70", "quadrupole_coupling_eQVzz/h_MHz": {"HSE06": -1.16, "DD-PBE0": -0.98, "r²SCAN": -1.24, "PBEsol": -1.08}, "η_in_HSE06": 0.42}, {"nucleus": "¹⁷O", "count": 2, "place_Å": "0.00 3.12 -5.24", "from_the_nearest_atom_with_the_most_spin_Å": 5.83, "neighbours": "6 Mg at 2.06 to 2.14 Å", "spin_on_each_atom": {"HSE06": 0.033, "DD-PBE0": 0.027, "r²SCAN": 0.042, "PBEsol": 0.043}, "spin_in_its_sphere_in_HSE06": {"s": 0.001, "p": 0.03}, "isotropic_a_MHz": {"HSE06": -0.52, "DD-PBE0": -0.63, "r²SCAN": -1.09, "PBEsol": -0.28}, "core's_part_of_a_in_HSE06_MHz": 1.21, "axial_b_MHz": {"HSE06": -1.51, "DD-PBE0": -1.29, "r²SCAN": -1.78, "PBEsol": -1.66}, "principal_values_in_HSE06_MHz": [-3.53, 1.01, 0.97], "axis_of_b_in_HSE06": "0.00 -0.69 0.72", "quadrupole_coupling_eQVzz/h_MHz": {"HSE06": -0.76, "DD-PBE0": -0.7, "r²SCAN": -0.76, "PBEsol": -0.62}, "η_in_HSE06": 0.51}, {"nucleus": "¹⁷O", "count": 4, "place_Å": "2.07 1.04 -5.23", "from_the_nearest_atom_with_the_most_spin_Å": 5.01, "neighbours": "6 Mg at 2.07 to 2.14 Å", "spin_on_each_atom": {"HSE06": 0.03, "DD-PBE0": 0.025, "r²SCAN": 0.039, "PBEsol": 0.04}, "spin_in_its_sphere_in_HSE06": {"s": 0.001, "p": 0.028}, "isotropic_a_MHz": {"HSE06": -0.55, "DD-PBE0": -0.65, "r²SCAN": -1.03, "PBEsol": -0.27}, "core's_part_of_a_in_HSE06_MHz": 1.12, "axial_b_MHz": {"HSE06": -1.4, "DD-PBE0": -1.2, "r²SCAN": -1.6, "PBEsol": -1.42}, "principal_values_in_HSE06_MHz": [-3.35, 0.87, 0.85], "axis_of_b_in_HSE06": "-0.68 -0.02 0.74", "quadrupole_coupling_eQVzz/h_MHz": {"HSE06": -0.73, "DD-PBE0": -0.69, "r²SCAN": -0.72, "PBEsol": -0.57}, "η_in_HSE06": 0.56}, {"nucleus": "²⁵Mg", "count": 2, "place_Å": "0.01 1.05 -5.39", "from_the_nearest_atom_with_the_most_spin_Å": 4.7, "neighbours": "6 O at 2.00 to 2.23 Å", "spin_on_each_atom": {"HSE06": 0.006, "DD-PBE0": 0.008, "r²SCAN": 0.004, "PBEsol": 0.005}, "spin_in_its_sphere_in_HSE06": {"s": -0.002, "p": 0.001, "d": 0.002}, "isotropic_a_MHz": {"HSE06": 1.47, "DD-PBE0": 1.39, "r²SCAN": 1.12, "PBEsol": 0.69}, "axial_b_MHz": {"HSE06": -0.21, "DD-PBE0": -0.23, "r²SCAN": -0.16, "PBEsol": -0.13}, "principal_values_in_HSE06_MHz": [1.68, 1.67, 1.06], "axis_of_b_in_HSE06": "0.00 -0.02 1.00", "quadrupole_coupling_eQVzz/h_MHz": {"HSE06": 5.2, "DD-PBE0": 6.08, "r²SCAN": 3.43, "PBEsol": 1.88}, "η_in_HSE06": 0.2}], "agreement_between_methods": {"about": "Each is against HSE06. The overlap is 1 − Σ|s − s′|/Σ(|s| + |s′|) over all atoms, and is 1 where their spins are the same. The counts and the mean are over the shells above that have a principal value of 5 MHz or more in HSE06, and the mean is of the changes' sizes, in the principal value whose axis lies nearest to that of HSE06's largest.", "DD-PBE0": {"overlap_of_the_atoms'_spins": 0.94, "shells_with_the_same_sign_of_a": "4 of 4", "same_strongest_shell": true, "mean_change_in_the_largest_principal_value_percent": 9}, "r²SCAN": {"overlap_of_the_atoms'_spins": 0.87, "shells_with_the_same_sign_of_a": "4 of 4", "same_strongest_shell": true, "mean_change_in_the_largest_principal_value_percent": 13}, "PBEsol": {"overlap_of_the_atoms'_spins": 0.76, "shells_with_the_same_sign_of_a": "4 of 4", "same_strongest_shell": true, "mean_change_in_the_largest_principal_value_percent": 27}}, "host_crystal": {"space_group": "Fm-3m", "primitive_cell_Å": ["2.1019 -2.1019 0.0000", "-2.1019 0.0000 -2.1019", "2.1019 2.1019 0.0000"], "supercell_matrix": [[1, 4, 5], [-1, -2, 3], [3, -2, -1]], "nearest_image_Å": 12.6}, "run_times": ["a rough start in PBEsol or PBEsol+U, an HSE06 relaxation, and the couplings in HSE06 and then in the three other methods, in VASP (159 atoms): 4,342 s on 16 vCPUs (Intel Xeon)."]}